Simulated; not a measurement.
{"formula": "Sr3NF3", "space_group": "Pm-3m", "property": "lattice thermal conductivity", "of": {"temperature_K": 600}, "method": {"name": "the phonons' Boltzmann equation with three-phonon, four-phonon and isotope scattering, and wave-like tunnelling between branches, on forces from r²SCAN", "program": "The DFT code, phono3py 4.13 and FourPhonon 1.3, with our own scripts for the force constants", "known_error": "In our tests near 300 K, some in PBEsol, crystals that were too anharmonic for this method or had imaginary modes came out at 0.3 to 4 times the measured value."}, "notes": ["The crystal is taken as perfectly ordered, and any mixing of its elements on one kind of site, as in a solid solution, would usually lower the conductivity, and greatly if their masses differ widely.", "Wavevectors q are in the reciprocal axes of the conventional cell.", "The remaining notes are on the crystal's structure and ground state.", "The gap in r²SCAN is typically 20 to 30% too narrow, by our tests."], "caution": "Some of these results are doubtful; see the notes after them.", "structure": {"cell": {"a": 5.144}, "sites": [["Sr", "3c", 0, 0.5, 0.5], ["N", "1b", 0.5, 0.5, 0.5], ["F", "3d", 0.5, 0, 0]], "relaxed_in": "r²SCAN", "starting_structure": "a guess, made by putting other elements into another crystal's structure, and relaxing or resizing it with learned potentials"}, "values": {"conductivity_W_per_m_K": null}, "ground_state": {"method": "r²SCAN", "program": "dft", "energy_above_hull_meV_per_atom": 86, "magnetic_order": "none"}, "notes_on_the_results": {"notes": ["The conductivity isn't settled, since at 600 K the calculated widths of its phonons are on average 14.9% of their frequencies, and we trust this perturbation theory only up to 8%. Without four-phonon scattering, whose calculated rates are unsure once they are so high, the mean width would be 7.1%. The fitted force constants give no imaginary phonon.", "The solution itself came to 2.59 W/(m K), as a mean over directions. That and the figures below may be far off, and count as no values. In our tests, crystals that were too anharmonic mostly came out at 0.4 to 0.9 times their measured conductivities, but CuI at 4 times. The force constants were fitted to the forces in 70 randomly displaced supercells, with Born charges found by perturbation theory with r²SCAN.", "The heat capacity is 2.08 MJ/(m³ K). In displacements as large as classical thermal motion's, the cubic forces are 26% of the harmonic ones. The strongest bonds set that figure, which says little of a loosely held atom. Over all the modes, most of which carry little heat, the phonons' widths are on average 14.9% of their frequencies, and would be 7.1% without four-phonon scattering. Four-phonon collisions make 23% of the scattering of those that carry the heat.", "Half of the heat is carried by phonons below 52 cm⁻¹, and nine tenths below 250, in a spectrum that reaches 451. Half is carried by free paths of over 9.5 nm, in modes that hold 0.93% of the heat capacity. Half is carried by phonons that are faster than 2.7 km/s, and half by those that live longer than 4.0 ps. These medians follow whichever modes still carry the heat, so more scattering can raise them.", "By frequency, in steps of 50 cm⁻¹ from zero, the shares of the heat are 48, 23, 10, 7, 2, 1, 4 and 3%, with 2% above 400. By branch, counted from the lowest at each wavevector, the first 6 carry 35, 20, 11, 7, 4 and 2%, and the other 15 together 21%.", "These are the 8 modes with the largest shares of the heat on this mesh of 1,331 wavevectors, each with its number of equivalent wavevectors, its frequency, speed and lifetime, and their joint share: branch 1 at q = (1/11, 1/11, 0), ×12, 24 cm⁻¹, 2.8 km/s, 60 ps, 8.9%; branch 2 at q = (1/11, 0, 0), ×6, 17 cm⁻¹, 2.8 km/s, 100 ps, 8.6%; branch 1 at q = (1/11, 0, 0), ×6, 17 cm⁻¹, 2.8 km/s, 100 ps, 8.6%; branch 1 at q = (2/11, 1/11, 0), ×24, 36 cm⁻¹, 2.6 km/s, 28 ps, 5.6%; branch 3 at q = (1/11, 1/11, 0), ×12, 43 cm⁻¹, 4.8 km/s, 6.4 ps, 2.8%; branch 1 at q = (3/11, 1/11, 0), ×24, 48 cm⁻¹, 2.2 km/s, 15 ps, 1.9%; branch 3 at q = (1/11, 1/11, 1/11), ×8, 51 cm⁻¹, 4.7 km/s, 7.2 ps, 1.8%; branch 1 at q = (3/11, 2/11, 0), ×24, 57 cm⁻¹, 2.4 km/s, 11 ps, 1.8%. The modes nearest Γ also stand for the longer waves that the mesh misses, so their shares, and those of the lowest frequencies, depend on the mesh. The four-phonon rates are sampled at random, so the lifetime and share of a mode that is scattered mostly that way can be far off.", "It would be 32% higher without four-phonon scattering, the same with one isotope of each element, and the same by relaxation times, which treat every collision as resisting the flow. Tunnelling between modes gives 13% of it, or 0.34 W/(m K), which is left out of the shares of the heat above. Our own correction for the longest sound waves, which phono3py's mesh samples poorly, gives 12% of the conductivity. In grains of 100 nm, whose walls scatter every phonon, it is 1.94 W/(m K), or 75% as much. That includes 0.34 W/(m K) of tunnelling, which was calculated again with the walls' scattering added to the modes' widths. Of the heat in those grains, tunnelling aside, half is carried below 84 cm⁻¹ and nine tenths below 327, and the lowest three branches carry 52%. Tunnelling isn't calculated again for the mean values without four-phonon scattering and with one isotope of each element, but is held at 0.34 W/(m K).", "By the fitted force constants, the lowest optical mode at Γ is 83 cm⁻¹, with 92% of its kinetic energy on Sr; and the lowest mode of the waves that double the cell, at M, is 59 cm⁻¹, with 95% of its kinetic energy on Sr. A mode can be low because its atoms are heavy, so these shares needn't show which atom is held most loosely.", "At 600 K its phonons are strongly damped. Heat then also shifts their frequencies, which is left out, and can change the value by a third or more.", "A separate calculation of its harmonic spectrum, by frozen waves, found no imaginary mode at its own wavevectors."]}, "run_times": {"this_property": ["Drawing of randomly displaced supercells: 1 s on 4 vCPUs (Intel Xeon).", "r²SCAN single point, 40 runs: from 6 s (35 atoms, 12 k-points) to 23 s (35 atoms, 24 k-points) on 16 vCPUs, summing to 8.0 min.", "r²SCAN single point, 34 runs: from 8 s (21 atoms, 18 k-points) to 44 s (28 atoms, 18 k-points) on 4 vCPUs, summing to 11 min.", "r²SCAN DFPT permittivity and Born charges with their ground state (7 atoms, 108 k-points, further k-points of its own for the field's response): 15 s on 4 vCPUs (AMD EPYC).", "phono3py and FourPhonon, phonon Boltzmann transport with three-phonon scattering and randomly sampled four-phonon processes, after a fit of force constants to given forces (7 atoms, 1,331 three-phonon q-points): 56 s on 16 vCPUs (Intel Xeon).", "Together these used 3.1 vCPU-hours."]}}